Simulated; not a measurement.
{"formula": "Bi2Se2S", "space_group": "Pnma", "property": "point defect", "of": {"defect": "interstitial Se"}, "method": {"name": "r²SCAN+rVV10 supercell at one k-point, searched from several starting structures in PBEsol, corrected for its size, and set against HSE06's band edges", "program": "VASP 6.6.1, with our DFT code for the band edges and the permittivity, and pydefect 0.10.1 for the correction"}, "notes": ["Charges from +2 to −2 were calculated, in a supercell of 60 atoms whose images lie 11.4 Å apart. There, at one mean-value k-point, away from Γ, VASP relaxed 22 defect structures with PBEsol, and then, with r²SCAN+rVV10, the best at each charge that the defect held. A relaxation stops, often at its first step in the second functional, once it is predicted to gain under 4 meV more in the first or 8 meV in the second, and that gain is counted. One that runs out of steps may have up to 50 meV left. The size correction (after Kumagai and Oba) uses a static permittivity of 21 to 110 by axis.", "Each charge's spin was chosen at a k-point that splits degenerate levels, and in PBEsol unless another came close there, so a higher one may be the true one. Only its likeliest places were calculated, so a lower one may have been missed. Only the nearest neighbours are listed, so longer bonds may be left out.", "The remaining notes are on the crystal's structure and ground state.", "Without spin–orbit coupling, the gap in r²SCAN+rVV10 of a compound of Pb, Bi or Po can be far wider than the real one, as it is in PbTe and Bi₂Te₃.", "With spin–orbit coupling a gap in r²SCAN+rVV10 is usually too narrow, so it needn't be nearer the real one than the gap without."], "caution": "Some of these results are doubtful; see the notes after them.", "structure": {"cell": {"a": 11.651, "b": 4.084, "c": 11.366}, "sites": [["Bi", "4c", 0.0131, 0.25, 0.1656], ["Bi", "4c", 0.3387, 0.25, 0.9627], ["Se", "4c", 0.0526, 0.25, 0.6337], ["Se", "4c", 0.2217, 0.25, 0.2994], ["S", "4c", 0.3815, 0.25, 0.5546]], "relaxed_in": "r²SCAN+rVV10", "starting_structure": "a calculated one from the Materials Project"}, "values": {"host_band_gap_eV": 1.54, "stable_charges": [2, 0, -2], "transition_levels": [{"charges": "+2/0", "above_valence_band_eV": 0.64, "below_conduction_band_eV": 0.89}, {"charges": "0/-2", "above_valence_band_eV": 1.43, "below_conduction_band_eV": 0.1}], "formation_energy_with_fermi_level_at_valence_band_top_eV": {"+2": -0.03, "+1": 0.81, "0": 1.26, "-1": 3.09, "-2": 4.12}, "formation_energy_with_fermi_level_in_mid_gap_eV": 1.26, "growth_for_these_energies": {"favours_the_defect": "most", "chemical_potentials_from_elements_at_0_K_eV": {"Se": 0.0}, "in_equilibrium_with": ["the phases into which the crystal would decompose, in its place", "elemental Se"]}, "opposite_growth": {"chemical_potentials_from_elements_at_0_K_eV": {"Se": -0.73}, "in_equilibrium_with": ["the phases into which the crystal would decompose, in its place", "elemental Bi", "solid Bi₂Se₃ from the Materials Project"], "adds_to_formation_energy_eV": 0.73}, "capture_of_a_carrier": {"charge_before": 1, "captures": "hole", "zero_phonon_line_eV": 0.84, "relaxation_energy_eV": 0.56, "mean_phonon_energy_meV": 9, "huang_rhys_factor": 60.9, "classical_barrier_to_nonradiative_capture_eV": 0.04, "emission_peak_if_radiative_eV": null, "emission_width_at_300_K_eV": null}}, "ground_state": {"method": "r²SCAN+rVV10", "program": "our DFT code", "energy_above_hull_meV_per_atom": 9, "magnetic_order": "none"}, "notes_on_the_results": {"notes": ["Aligned by the mean electrostatic potential, HSE06's valence-band top lies 0.21 eV below r²SCAN+rVV10's, and its conduction-band bottom 0.07 eV above r²SCAN+rVV10's, whose gap is 1.26 eV with the supercell's settings. These values leave out spin–orbit coupling, which narrows the ground state's gap by 0.47 eV. Unless it is said below, a deep level stays put while those edges move, so its depth changes by that edge's shift.", "The level (+2/0) takes more than one electron at once (negative U), and there the charge +1 lies 0.19 eV higher. The level (0/−2) takes more than one electron at once (negative U), and there the charge −1 lies 0.40 eV higher.", "At a charge of −2, it has 3 Bi at 2.76 to 2.81 Å and 3 Se at 2.83 to 2.97 Å. At a charge of 0, it has 1 S at 2.24 Å, 1 Bi at 2.71 Å and 1 Se at 2.79 Å, and one S atom has moved 1.3 Å away from it. At a charge of +2, it has 2 Se at 2.42 Å and 1 Bi at 2.83 Å, and one Bi atom has moved 1.1 Å away from it.", "These energies put the crystal 8 meV per atom above its competing phases of other formulas, which is within the functional's error, so it is taken as level with them, which narrows the chemical potentials' range or fixes them.", "At a charge of +1 the defect can capture a hole from the valence-band top, which frees 0.84 eV. The atoms then move, by 7.7 amu^½ Å in mass-weighted distance, and give 0.56 eV to phonons, so the emission peaks at 0.28 eV. Of that relaxation, 0.09 eV is the correction for the cell's size, mostly for the ions' polarisation beyond it. The motion and its forces are only those within the cell. By the forces that set off that motion, the phonons' mean energy is 9 meV, and so the Huang–Rhys factor is 61. That makes the band 0.17 eV wide at half its height in the cold, and 0.40 eV at 300 K. The two states' parabolas cross 0.04 eV up, which is the classical barrier to capture without light. Any error in HSE06's gap passes into these energies. This capture is at the level (+2/+1), 0.84 eV above the valence-band top and 0.70 eV below the conduction-band bottom. That isn't among the levels above, since the state at a charge of +1 misses being stable by 0.19 eV where it comes nearest. In that state, with one unpaired electron and 71% of the atoms' spin on three Se, it has 2 Se at 2.48 to 2.58 Å and 1 Bi at 2.80 Å, and one Bi atom has moved 0.9 Å away from it. Stiff modes rule the phonons' mean energy, so the Huang–Rhys factor is a lower bound. By these energies so much of what the capture frees goes to phonons that it would hardly give light, so its peak and width are only for information. In our tests in GaN, this method's emission peaks were 0.15 to 0.9 eV too low.", "That near the conduction-band bottom, and at so high a charge, (0/−2) may not lie in the gap at all, given the error of the correction for the cell's size.", "With the Fermi level less than 0.01 eV above the valence-band top its energy is below zero, so it would form until it had pushed the Fermi level back.", "The remaining notes are on the crystal's structure and ground state.", "The crystal lies 9 meV per atom above another structure of this formula, one built by analogy with a form of Bi₂Te₂S, in space group R-3m.", "The ground state's band edges weren't searched for again with spin–orbit coupling, so its gap with that may be too wide."], "on_the_method": {"known_error": "This sort of defect wasn't checked systematically, but donors' levels deeper than 0.1 eV were 0.4 eV from measured ones on average, and anion vacancies' 0.6 eV; formation energies were 0.5 eV off for Schottky and Frenkel pairs, nearly all in halides, and a like calculation of neutral oxygen vacancies was 0.8 eV off."}}, "run_times": {"this_property": ["Our DFT code, r²SCAN single point, 2 runs (20 atoms): 18 s (20 k-points) and 24 s (84 k-points) on 4 vCPUs.", "Our DFT code, r²SCAN single point with band energies, 3 runs (20 atoms, 20 k-points): from 26 s (bands at 24 k-points) to 33 s (bands at 18 k-points) on 4 vCPUs (Intel Xeon), summing to 91 s.", "Our DFT code, HSE06 single point with band energies (20 atoms, 32 k-points, bands at 4 k-points): 3.4 min on 32 vCPUs (AMD EPYC).", "Our DFT code, r²SCAN single point with band energies (20 atoms, 63 k-points, bands at 4 k-points): 36 s on 4 vCPUs (AMD EPYC).", "Our DFT code, r²SCAN DFPT Γ-point phonons, permittivity and Born charges with their ground state (20 atoms, 40 k-points, further k-points of its own for the field's response): 3.8 min on 16 vCPUs (AMD EPYC).", "pydefect, finite-size charge corrections, 20 runs: 2 to 5 s each on 4 vCPUs, summing to 66 s.", "Its runs, timed or not, include those on the perfect crystal, and any on an element, but not those behind its hull of competing phases."]}}